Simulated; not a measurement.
{"material": "Ni₂In on Ge(110)", "family": "metallic compounds on silicon and germanium", "design": {"semiconductor": "Ge", "face": "(110)", "contact": "Ni2In"}, "name": "Ni₂In on Ge(110)", "semiconductor": "Ge", "semiconductor_face": "(110)", "contact": "Ni2In", "contact_structure": "relaxed from COD 7063465", "contact_space_group": "P6_3/mmc", "spin": "none, so any magnetic order is left out", "terminating_element": null, "segregated_element": null, "method": "Periodic cells of alternating semiconductor and contact, each with two interfaces and its own orientation of the contact, which takes the strain. The learned potential PET-MAD chose each cell's endings and arrangement. Our DFT code then relaxed all but the semiconductor's middle in r²SCAN (PAW, 480 eV). A barrier joins r²SCAN's Fermi level to the bulk's HSE06 band edges through the electrostatic potential in that middle, with spin–orbit coupling in the valence edge. It and the interface energy are means of the cell's two interfaces. The interface energy is against the bulk semiconductor and a bulk supercell of the strained contact that is free to distort, at the chemical potentials given, which are in the middle of any range that is left free, and against the pure element for any added atoms. That supercell has the area in which the cell was searched, and is at least 8 Å thick. The interface energy with no reservoir has each cell at the potentials that favour it least, of those that the two crystals allow. A relaxation has settled once its forces are under 0.12 eV/Å and the next step promises under 0.03 eV, or once they are under 0.35 eV/Å and two steps have gained under 0.03 eV.", "check_against_measurements": {"summary": "This method failed its comparison with measurements on such contacts. Against published barriers of 12 compound contacts on Si and Ge, half of them sputtered nitrides and most with one reading, it was 0.30 eV off (root mean square). The difference between two contacts was 0.36 eV off, which is worse than the 0.26 eV of predicting none, and had the right sign in only 7 of 18 pairs that differ by 0.2 eV or more. Three of the nitrides, including the worst miss, had an amorphous layer at the interface, which the calculation lacks, but it fails without them too. SiGe and interface energies are unchecked. So these values are this method's, and aren't known to be a real contact's.", "properties": {}}, "known_limit": "In the comparison with measurements, six of the seven contacts on Ge whose electron barriers were calculated under 0.35 eV measure 0.49 to 0.60 eV. So a low calculated electron barrier on Ge, or a high one for holes, is probably not a real contact's.", "notes": ["every interface is clean and at 0 K; the search lets the outer 3 to 4 Å of each crystal mix, which for a reactive metal can take up most or all of the contact, as that may be only 11 Å thick", "the search is short and can miss the lowest arrangement, and the barriers have no image lowering or band bending", "the k-mesh is shifted to leave out the zone's centre, so states at a band's very edge aren't sampled; a negative barrier means that the Fermi level lies in the band, and its size is rough", "VASP supplied the band edges' small steps from the k-mesh to the true extrema, and the spin–orbit shift"], "caution": "Some of these results are doubtful; see the notes after them.", "electron_barrier_eV": 0.52, "hole_barrier_eV": 0.13, "hse06_band_gap_eV": 0.65, "interface_energy_J_per_m2": 0.39, "interface_energy_with_no_reservoir_J_per_m2": 0.39, "values_are": "means over the cells", "cells_without_a_result": 0, "barrier_standard_error_eV": 0.14, "barrier_standard_error_is": "from the 0.14 eV by which such a contact's cells usually scatter", "chemical_potentials_against_the_elements_eV": {"Ge": 0.0, "Ni": -0.01, "In": -0.02}, "cells": [{"contact_face": "(10-10)", "contact_strains_percent": [4.0, -0.9], "area_angstrom2": 91.1, "formula": "Ge102In33Ni74", "electron_barrier_eV": 0.52, "hole_barrier_eV": 0.13, "interface_energy_J_per_m2": 0.39, "rough_electron_barriers_at_the_semiconductors_upper_and_lower_faces_from_the_field_in_its_middle_eV": [0.41, 0.63], "k_mesh": [4, 2, 1], "largest_force_eV_per_angstrom": 0.101, "relaxation_settled": true, "thickest_mixed_layer_angstrom": 2.8, "contact_atoms": 107, "contact_atoms_over_3.6_angstrom_from_the_semiconductors": 60, "structure_from_the_learned_potential": {"lattice_angstrom": [[4.013, 5.676, 0.0], [-12.04, 5.676, 0.0], [1.121, 0.274, 40.975]], "species": ["In", "In", "In", "In", "Ni", "Ni", "Ni", "Ni", "In", "In", "Ni", "In", "Ni", "Ni", "Ni", "Ge", "Ni", "Ni", "Ni", "Ge", "In", "Ge", "Ge", "Ge", "Ge", "Ge", "Ni", "Ni", "Ni", "Ge", "Ni", "Ni", "Ni", "Ni", "Ge", "Ge", "Ge", "Ge", "Ge", "Ge", "Ge", "Ge", "Ge", "Ge", "Ge", "Ge", "Ge", "Ge", "Ge", "Ge", "Ge", "Ge", "Ge", "Ge", "Ge", "Ge", "Ge", "Ge", "Ge", "Ge", "Ge", "Ge", "Ge", "Ge", "Ge", "Ge", "Ge", "Ge", "Ge", "Ge", "Ge", "Ge", "Ge", "Ge", "Ge", "Ge", "Ge", "Ge", "Ge", "Ge", "Ge", "Ge", "Ge", "Ge", "Ge", "Ge", "Ge", "Ge", "Ge", "Ge", "Ge", "Ge", "Ge", "Ge", "Ge", "Ge", "Ge", "Ge", "Ge", "Ge", "Ge", "Ge", "Ge", "Ge", "Ge", "Ge", "Ge", "Ge", "Ge", "Ge", "Ge", "Ge", "Ge", "Ge", "Ge", "Ge", "Ge", "Ge", "Ge", "Ge", "Ni", "Ge", "Ge", "Ni", "Ni", "In", "Ge", "Ge", "Ni", "Ni", "Ni", "Ge", "In", "Ni", "Ni", "Ni", "Ni", "Ge", "Ge", "Ni", "Ge", "Ni", "In", "Ni", "In", "In", "Ni", "Ni", "Ni", "In", "In", "In", "In", "Ni", "Ni", "Ni", "Ni", "Ni", "Ni", "Ni", "Ni", "In", "In", "In", "In", "Ni", "Ni", "Ni", "Ni", "Ni", "Ni", "Ni", "Ni", "In", "In", "In", "In", "Ni", "Ni", "Ni", "Ni", "Ni", "Ni", "Ni", "Ni", "In", "In", "In", "In", "Ni", "Ni", "Ni", "Ni", "Ni", "Ni", "Ni", "Ni", "In", "In", "In", "In", "Ni", "Ni", "Ni", "Ni", "Ni", "Ni", "Ni", "Ni"], "cartesian_positions_angstrom": [[-8.346, 5.927, -16.066], [-2.343, 3.413, -15.945], [2.796, 4.584, -15.951], [-3.376, 7.726, -15.927], [-5.916, 6.735, -15.763], [-0.558, 7.477, -15.648], [-10.845, 5.931, -15.58], [0.003, 5.104, -15.45], [0.619, 2.602, -15.031], [-5.368, 4.212, -14.957], [1.816, 6.725, -14.908], [-6.379, 9.166, -14.963], [-2.242, 5.758, -14.794], [-8.74, 7.95, -14.261], [-4.506, 6.492, -13.776], [-6.851, 6.626, -13.586], [-8.16, 10.989, -13.552], [1.487, 4.583, -13.534], [-1.01, 3.87, -13.5], [-10.011, 6.128, -13.374], [-0.34, 6.683, -13.18], [-3.183, 4.702, -12.997], [-1.274, 1.592, -12.894], [-4.728, 8.365, -12.396], [-6.293, 3.583, -12.222], [-8.713, 9.256, -12.173], [-8.484, 6.972, -11.715], [-3.064, 6.805, -11.77], [-6.066, 10.183, -11.646], [0.391, 3.655, -11.619], [-4.14, 3.207, -11.458], [-5.959, 5.957, -11.5], [2.168, 5.607, -11.346], [-1.888, 4.505, -11.071], [-7.971, 5.003, -10.56], [-6.586, 8.032, -10.52], [-10.356, 7.459, -10.35], [-2.377, 2.086, -10.412], [-4.087, 5.292, -10.244], [-1.486, 7.359, -10.176], [-7.842, 11.121, -10.197], [0.154, 5.478, -9.915], [-8.025, 4.251, -8.142], [-9.992, 8.464, -8.065], [-6.053, 8.51, -8.077], [-2.01, 2.828, -8.039], [-1.982, 8.513, -8.021], [-4.0, 4.285, -7.986], [-8.02, 9.956, -8.012], [0.046, 4.168, -7.899], [-6.02, 7.095, -6.02], [-2.007, 7.095, -6.02], [-10.033, 7.095, -6.02], [-2.007, 1.419, -6.02], [-8.027, 5.676, -6.02], [-4.013, 5.676, -6.02], [0.0, 0.0, -6.02], [0.0, 5.676, -6.02], [-8.027, 4.257, -4.013], [-4.013, 4.257, -4.013], [-8.027, 9.932, -4.013], [0.0, 4.257, -4.013], [-6.02, 8.514, -4.013], [-6.02, 2.838, -4.013], [2.007, 2.838, -4.013], [-2.007, 2.838, -4.013], [-6.02, 7.095, -2.007], [-2.007, 7.095, -2.007], [-10.033, 7.095, -2.007], [-2.007, 1.419, -2.007], [-8.027, 5.676, -2.007], [-4.013, 5.676, -2.007], [0.0, 0.0, -2.007], [0.0, 5.676, -2.007], [-8.027, 4.257, 0.0], [-4.013, 4.257, 0.0], [-8.027, 9.932, 0.0], [0.0, 4.257, 0.0], [-6.02, 8.514, 0.0], [-6.02, 2.838, 0.0], [2.007, 2.838, 0.0], [-2.007, 2.838, 0.0], [-6.02, 7.095, 2.007], [-2.007, 7.095, 2.007], [-10.033, 7.095, 2.007], [-2.007, 1.419, 2.007], [-8.027, 5.676, 2.007], [-4.013, 5.676, 2.007], [0.0, 0.0, 2.007], [0.0, 5.676, 2.007], [-8.027, 4.257, 4.013], [-4.013, 4.257, 4.013], [-8.027, 9.932, 4.013], [0.0, 4.257, 4.013], [-6.02, 8.514, 4.013], [-6.02, 2.838, 4.013], [2.007, 2.838, 4.013], [-2.007, 2.838, 4.013], [-6.02, 7.095, 6.02], [-2.007, 7.095, 6.02], [-10.033, 7.095, 6.02], [-2.007, 1.419, 6.02], [-8.027, 5.676, 6.02], [-4.013, 5.676, 6.02], [0.0, 0.0, 6.02], [0.0, 5.676, 6.02], [-4.055, 4.119, 7.898], [0.012, 4.279, 8.032], [-6.03, 8.57, 8.007], [-7.974, 10.055, 8.099], [2.075, 2.929, 8.038], [-1.964, 2.799, 8.158], [-8.048, 4.284, 8.082], [-2.085, 8.47, 7.925], [-5.087, 4.997, 9.925], [0.077, 5.839, 9.91], [0.204, 0.244, 10.076], [-5.959, 7.508, 10.221], [-1.964, 1.568, 10.414], [-1.924, 7.341, 10.089], [-3.823, 6.518, 11.068], [-9.862, 7.554, 10.253], [-7.641, 5.156, 10.433], [-5.976, 3.455, 11.672], [-7.911, 7.218, 11.495], [-3.279, 4.049, 11.778], [-4.347, 8.569, 12.0], [0.835, 4.815, 12.15], [-10.342, 5.982, 12.034], [-1.362, 5.712, 11.803], [3.078, 5.619, 12.122], [-7.343, 9.464, 12.305], [-5.633, 5.994, 12.847], [-2.191, 2.074, 12.808], [-2.94, 7.006, 13.247], [-9.806, 8.668, 12.353], [-8.057, 4.972, 12.836], [-0.59, 7.489, 13.098], [0.16, 2.018, 12.901], [1.007, 5.804, 14.298], [-8.938, 6.924, 13.825], [-5.05, 8.211, 14.213], [-1.436, 4.541, 14.281], [-7.501, 8.622, 14.53], [-2.526, 9.278, 14.572], [-8.404, 10.988, 14.634], [-0.841, 2.071, 15.0], [-1.582, 6.904, 15.279], [-6.94, 6.229, 14.952], [-4.213, 6.145, 15.512], [-5.467, 10.37, 15.474], [1.431, 3.338, 15.412], [0.699, 8.053, 15.565], [-2.611, 4.623, 16.753], [-3.769, 8.661, 16.736], [-8.766, 7.262, 16.341], [2.193, 6.049, 16.68], [-5.133, 3.771, 16.788], [-6.164, 7.921, 16.546], [-11.223, 6.6, 16.626], [-0.136, 5.3, 16.644], [-0.767, 2.719, 17.645], [-1.83, 7.016, 17.846], [-6.914, 5.487, 17.488], [-7.878, 9.717, 17.45], [0.708, 8.165, 18.081], [-4.504, 6.643, 17.984], [-5.506, 11.032, 17.933], [1.625, 3.901, 17.928], [-1.513, 4.708, 18.908], [-2.658, 9.101, 18.916], [-7.67, 7.505, 18.665], [3.475, 6.046, 18.769], [-4.16, 4.507, 19.193], [-5.257, 8.753, 19.059], [-10.22, 7.376, 19.186], [0.87, 5.922, 19.174], [-3.354, 7.067, 20.239], [-8.325, 5.555, 20.102], [-9.373, 9.872, 20.241], [-2.334, 2.835, 20.354], [-5.878, 6.304, 20.163], [-6.842, 10.592, 20.203], [0.197, 3.501, 20.3], [-0.81, 7.767, 20.285], [-1.46, 5.329, 21.369], [-2.456, 9.596, 21.35], [-7.544, 8.141, 21.164], [3.514, 6.684, 21.276], [-4.003, 5.051, 21.631], [-5.076, 9.355, 21.521], [-10.137, 7.94, 21.699], [0.924, 6.468, 21.639], [-2.234, 7.407, 22.526], [-7.382, 5.968, 22.399], [-8.274, 10.121, 22.498], [-1.108, 3.084, 22.528], [-4.859, 7.104, 22.635], [-5.901, 11.294, 22.814], [1.225, 4.276, 22.986], [0.269, 8.553, 22.851], [-3.945, 9.493, 23.735], [-8.883, 8.009, 23.786], [2.149, 6.697, 23.74], [-2.949, 5.463, 23.896], [-6.525, 8.732, 23.746], [-11.535, 7.393, 23.898], [-0.485, 6.11, 23.783], [-5.482, 4.68, 23.716]]}, "structure_relaxed_in_r2scan": {"lattice_angstrom": [[4.013, 5.676, 0.0], [-12.04, 5.676, 0.0], [1.116, 0.294, 40.982]], "species": ["In", "In", "In", "In", "Ni", "Ni", "Ni", "Ni", "In", "In", "Ni", "In", "Ni", "Ni", "Ni", "Ge", "Ni", "Ni", "Ni", "Ge", "In", "Ge", "Ge", "Ge", "Ge", "Ge", "Ni", "Ni", "Ni", "Ge", "Ni", "Ni", "Ni", "Ni", "Ge", "Ge", "Ge", "Ge", "Ge", "Ge", "Ge", "Ge", "Ge", "Ge", "Ge", "Ge", "Ge", "Ge", "Ge", "Ge", "Ge", "Ge", "Ge", "Ge", "Ge", "Ge", "Ge", "Ge", "Ge", "Ge", "Ge", "Ge", "Ge", "Ge", "Ge", "Ge", "Ge", "Ge", "Ge", "Ge", "Ge", "Ge", "Ge", "Ge", "Ge", "Ge", "Ge", "Ge", "Ge", "Ge", "Ge", "Ge", "Ge", "Ge", "Ge", "Ge", "Ge", "Ge", "Ge", "Ge", "Ge", "Ge", "Ge", "Ge", "Ge", "Ge", "Ge", "Ge", "Ge", "Ge", "Ge", "Ge", "Ge", "Ge", "Ge", "Ge", "Ge", "Ge", "Ge", "Ge", "Ge", "Ge", "Ge", "Ge", "Ge", "Ge", "Ge", "Ge", "Ge", "Ge", "Ni", "Ge", "Ge", "Ni", "Ni", "In", "Ge", "Ge", "Ni", "Ni", "Ni", "Ge", "In", "Ni", "Ni", "Ni", "Ni", "Ge", "Ge", "Ni", "Ge", "Ni", "In", "Ni", "In", "In", "Ni", "Ni", "Ni", "In", "In", "In", "In", "Ni", "Ni", "Ni", "Ni", "Ni", "Ni", "Ni", "Ni", "In", "In", "In", "In", "Ni", "Ni", "Ni", "Ni", "Ni", "Ni", "Ni", "Ni", "In", "In", "In", "In", "Ni", "Ni", "Ni", "Ni", "Ni", "Ni", "Ni", "Ni", "In", "In", "In", "In", "Ni", "Ni", "Ni", "Ni", "Ni", "Ni", "Ni", "Ni", "In", "In", "In", "In", "Ni", "Ni", "Ni", "Ni", "Ni", "Ni", "Ni", "Ni"], "cartesian_positions_angstrom": [[-8.34, 5.907, -16.08], [-2.343, 3.407, -15.949], [2.818, 4.542, -15.927], [-3.356, 7.72, -15.93], [-5.91, 6.754, -15.773], [-0.555, 7.466, -15.697], [-10.836, 5.923, -15.552], [0.005, 5.101, -15.504], [0.608, 2.588, -15.023], [-5.371, 4.229, -15.006], [1.861, 6.718, -14.947], [-6.365, 9.162, -14.945], [-2.244, 5.742, -14.825], [-8.718, 7.901, -14.263], [-4.473, 6.517, -13.771], [-6.833, 6.606, -13.586], [-8.181, 11.034, -13.525], [1.468, 4.604, -13.557], [-1.008, 3.865, -13.503], [-10.006, 6.118, -13.347], [-0.342, 6.666, -13.24], [-3.175, 4.697, -13.02], [-1.374, 1.612, -12.89], [-4.639, 8.385, -12.399], [-6.256, 3.689, -12.325], [-8.781, 9.268, -12.195], [-8.478, 7.012, -11.682], [-2.94, 6.815, -11.796], [-6.04, 10.143, -11.631], [0.4, 3.687, -11.631], [-4.122, 3.146, -11.508], [-5.986, 5.988, -11.468], [2.153, 5.608, -11.32], [-1.901, 4.494, -11.082], [-7.975, 5.049, -10.517], [-6.57, 8.049, -10.497], [-10.394, 7.496, -10.326], [-2.397, 2.04, -10.351], [-4.098, 5.298, -10.287], [-1.44, 7.363, -10.148], [-7.797, 11.111, -10.219], [0.132, 5.465, -9.878], [-8.034, 4.257, -8.124], [-9.989, 8.471, -8.055], [-6.07, 8.524, -8.063], [-2.031, 2.831, -8.009], [-1.985, 8.518, -8.015], [-4.006, 4.303, -8.005], [-8.026, 9.979, -8.02], [0.035, 4.149, -7.875], [-6.02, 7.095, -6.02], [-2.007, 7.095, -6.02], [-10.033, 7.095, -6.02], [-2.007, 1.419, -6.02], [-8.027, 5.676, -6.02], [-4.013, 5.676, -6.02], [0.0, 0.0, -6.02], [0.0, 5.676, -6.02], [-8.027, 4.257, -4.013], [-4.013, 4.257, -4.013], [-8.027, 9.932, -4.013], [0.0, 4.257, -4.013], [-6.02, 8.514, -4.013], [-6.02, 2.838, -4.013], [2.007, 2.838, -4.013], [-2.007, 2.838, -4.013], [-6.02, 7.095, -2.007], [-2.007, 7.095, -2.007], [-10.033, 7.095, -2.007], [-2.007, 1.419, -2.007], [-8.027, 5.676, -2.007], [-4.013, 5.676, -2.007], [0.0, 0.0, -2.007], [0.0, 5.676, -2.007], [-8.027, 4.257, 0.0], [-4.013, 4.257, 0.0], [-8.027, 9.932, 0.0], [0.0, 4.257, 0.0], [-6.02, 8.514, 0.0], [-6.02, 2.838, 0.0], [2.007, 2.838, 0.0], [-2.007, 2.838, 0.0], [-6.02, 7.095, 2.007], [-2.007, 7.095, 2.007], [-10.033, 7.095, 2.007], [-2.007, 1.419, 2.007], [-8.027, 5.676, 2.007], [-4.013, 5.676, 2.007], [0.0, 0.0, 2.007], [0.0, 5.676, 2.007], [-8.027, 4.257, 4.013], [-4.013, 4.257, 4.013], [-8.027, 9.932, 4.013], [0.0, 4.257, 4.013], [-6.02, 8.514, 4.013], [-6.02, 2.838, 4.013], [2.007, 2.838, 4.013], [-2.007, 2.838, 4.013], [-6.02, 7.095, 6.02], [-2.007, 7.095, 6.02], [-10.033, 7.095, 6.02], [-2.007, 1.419, 6.02], [-8.027, 5.676, 6.02], [-4.013, 5.676, 6.02], [0.0, 0.0, 6.02], [0.0, 5.676, 6.02], [-4.07, 4.103, 7.88], [-0.012, 4.277, 8.026], [-6.036, 8.55, 8.001], [-7.987, 10.032, 8.089], [2.047, 2.922, 8.025], [-1.976, 2.787, 8.151], [-8.063, 4.286, 8.07], [-2.1, 8.473, 7.915], [-5.059, 5.002, 9.904], [0.069, 5.834, 9.901], [0.234, 0.239, 10.049], [-5.92, 7.49, 10.207], [-1.965, 1.553, 10.409], [-1.894, 7.366, 10.082], [-3.821, 6.55, 11.061], [-9.821, 7.513, 10.232], [-7.587, 5.19, 10.395], [-5.969, 3.465, 11.667], [-7.867, 7.246, 11.487], [-3.303, 4.078, 11.785], [-4.361, 8.577, 12.022], [0.824, 4.805, 12.148], [-10.357, 5.983, 12.059], [-1.365, 5.71, 11.797], [3.061, 5.625, 12.09], [-7.358, 9.482, 12.265], [-5.628, 6.008, 12.852], [-2.187, 2.098, 12.796], [-2.952, 7.006, 13.257], [-9.801, 8.648, 12.303], [-8.04, 4.989, 12.792], [-0.592, 7.489, 13.094], [0.162, 2.033, 12.911], [0.993, 5.799, 14.286], [-8.921, 6.938, 13.824], [-5.049, 8.219, 14.226], [-1.453, 4.559, 14.275], [-7.488, 8.634, 14.496], [-2.513, 9.29, 14.55], [-8.418, 10.998, 14.603], [-0.832, 2.085, 15.011], [-1.589, 6.92, 15.299], [-6.938, 6.218, 14.955], [-4.216, 6.146, 15.508], [-5.453, 10.388, 15.467], [1.424, 3.351, 15.419], [0.704, 8.035, 15.568], [-2.604, 4.622, 16.714], [-3.767, 8.656, 16.704], [-8.762, 7.277, 16.334], [2.206, 6.042, 16.671], [-5.127, 3.792, 16.765], [-6.165, 7.921, 16.54], [-11.214, 6.588, 16.598], [-0.129, 5.302, 16.652], [-0.751, 2.708, 17.654], [-1.831, 7.028, 17.85], [-6.928, 5.509, 17.489], [-7.873, 9.719, 17.416], [0.706, 8.191, 18.08], [-4.505, 6.646, 17.978], [-5.522, 11.018, 17.934], [1.65, 3.89, 17.941], [-1.522, 4.7, 18.886], [-2.667, 9.117, 18.893], [-7.665, 7.529, 18.696], [3.485, 6.019, 18.773], [-4.174, 4.52, 19.185], [-5.266, 8.743, 19.058], [-10.216, 7.365, 19.186], [0.869, 5.925, 19.144], [-3.354, 7.07, 20.236], [-8.314, 5.541, 20.086], [-9.384, 9.886, 20.271], [-2.335, 2.854, 20.354], [-5.884, 6.315, 20.168], [-6.835, 10.592, 20.215], [0.201, 3.518, 20.286], [-0.807, 7.776, 20.262], [-1.452, 5.363, 21.355], [-2.443, 9.6, 21.325], [-7.548, 8.161, 21.198], [3.529, 6.71, 21.275], [-3.987, 5.047, 21.621], [-5.059, 9.364, 21.532], [-10.147, 7.939, 21.71], [0.946, 6.44, 21.609], [-2.245, 7.435, 22.529], [-7.375, 5.956, 22.383], [-8.263, 10.161, 22.515], [-1.105, 3.115, 22.519], [-4.867, 7.087, 22.638], [-5.89, 11.287, 22.851], [1.233, 4.271, 22.999], [0.272, 8.536, 22.816], [-3.945, 9.467, 23.738], [-8.886, 8.017, 23.8], [2.154, 6.712, 23.733], [-2.945, 5.454, 23.883], [-6.527, 8.728, 23.746], [-11.532, 7.393, 23.893], [-0.49, 6.11, 23.756], [-5.5, 4.652, 23.69]]}}], "notes_on_the_results": {"notes": ["at this strain the contact's ideal crystal is unstable, and distorts in the cell as it does in the bulk; the interface energy is rough, since a thin film needn't distort just as that bulk does, and each 0.03 eV an atom between them is worth about 0.3 J/m², or 28% of a typical 1 J/m²", "in its cell the two crystals have mixed, so the interface isn't abrupt: the barrier there is that of the mixed layer found, and not of the contact's own crystal and face, and the interface energy includes the heat of that reaction, as far as this thin cell and short search let it go"]}, "run_times": ["structure search with the learned potential PET-MAD (209 atoms): 1,014 s on 16 vCPUs (Intel Xeon).", "r²SCAN relaxation in our DFT code (209 atoms): 290 s on 60 vCPUs (Intel Xeon).", "r²SCAN single point in our DFT code (209 atoms): 1,419 s on 60 vCPUs (Intel Xeon).", "relaxation of the strained bulk contact with the learned potential PET-MAD (6 atoms): 17 s on 4 vCPUs (AMD EPYC).", "relaxations of a shaken bulk supercell with the learned potential PET-MAD (96 atoms): 80 s on 16 vCPUs (AMD EPYC).", "r²SCAN relaxation of a bulk supercell of the contact in our DFT code (96 atoms): 284 s on 16 vCPUs (Intel Xeon).", "r²SCAN single point of a bulk supercell of the contact in our DFT code, 2 runs (96 atoms): 23 to 138 s each on 32 vCPUs (AMD EPYC, Intel Xeon).", "r²SCAN single points of the bulk references in our DFT code (6 atoms): 6 s on 16 vCPUs (Intel Xeon)."]}